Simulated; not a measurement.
{"material": "amorphous Si₉₂P₈ oxide", "family": "silicate glasses and oxynitrides", "design": {"base": "Si", "second": "P", "second_percent": 8, "third": null, "third_percent": 0, "fourth": null, "fourth_percent": 0, "nitrogen": 0}, "nominal_atomic_percent": {"O": 67.11, "P": 2.63, "Si": 30.26}, "method": "One cell of this glass, which learned potentials quenched from the melt and DFT then relaxed. One cell's values scatter about the glass's. Springs kept the hot anions from pairing. So fast a quench leaves more disorder than a real glass has, and the composition may really crystallise or unmix. VASP then calculated the cells in r²SCAN+rVV10 at one k-point, without spin. A cell counts as relaxed if no force is over 0.15 eV/Å. A learned potential proposes how the ions follow a strain or a field, and directions in which it slides are pinned. That can leave one cell's modulus a fifth too high. The moduli are Voigt's averages, an upper bound. Neighbours are counted within 1.32 times the cation's usual distance to its three nearest anions, and their means are over the cations. The mean bond length averages each kind of bond's median. The formation energy is from the elements' crystals and molecules, whose runs had their own cutoff and k-meshes, with no correction. The electrons' responses are plain r²SCAN's. The spectrum is of independent electrons on a finer mesh, with the empty bands raised by HSE06's shift. Tauc's line is fitted where α is 30,000 to 200,000 per cm, and no gap is given where it ends well below the cells' lowest transitions. The index is at 633 nm, from ε∞ in a finite field, with that spectrum's dispersion.", "check_against_measurements": {"summary": "Against measurements on dense films and bulk glasses of oxides and oxynitrides, this method's mean error, and its root-mean-square error in a change, were: density 1% low and 5% (45 cases); Young's modulus 18% low and 21% (29 cases); index 1% high and 3% (34 cases); dielectric constant κ 3% low and 37% (76 cases); Tauc gap 13% low and 23% (31 cases, and 1 with no value). Over amorphous materials of all sorts, they were 1% high and 2% for 50 bond lengths, and 1% high and 13% for 53 coordination numbers. No formation energy or thermal conductivity was compared.", "properties": {"density": {"bar": "met", "least_change_taken_as_resolved": "12%"}, "Young's modulus": {"bar": "missed, with an error in a change of 21% (23% among films), against a bar of 11% and 64% for predicting no change", "least_change_taken_as_resolved": "26%"}, "refractive index": {"bar": "missed, with an error in a change of 4.1% among films, against a bar of 3.5% and 19% for predicting no change", "least_change_taken_as_resolved": "7%"}, "dielectric constant κ": {"bar": "missed, with an error in a change of 37% (45% among films), against a bar of 15% and 90% for predicting no change", "least_change_taken_as_resolved": "45%"}, "Tauc gap": {"bar": "missed, with an error in a change of 23%, against a bar of 9% and 39% for predicting no change", "least_change_taken_as_resolved": "26%"}, "mean bond length": {"bar": "missed, with an error in a change of 2.7% among films, against a bar of 2% and 22% for predicting no change", "least_change_taken_as_resolved": "4%"}, "mean coordination number": {"bar": "missed, with an error in a change of 13% (15% among films), against a bar of 10% and 69% for predicting no change", "least_change_taken_as_resolved": "17%"}}}, "atoms_in_the_cell": {"O": 67, "P": 2, "Si": 31}, "density_g_per_cm3": 2.122, "youngs_modulus_gpa": 50.089, "mean_coordination": 4.0, "mean_bond_length_angstrom": 1.618, "formation_energy_ev_per_atom": -2.903, "static_dielectric_constant": 3.548, "refractive_index": 1.44, "tauc_gap_ev": 8.173, "bulk_modulus_gpa": 28.665, "shear_modulus_gpa": 20.719, "electronic_dielectric_constant": 2.053, "hse06_gap_between_levels_at_gamma_ev": 6.715, "failures": [], "structure_from_the_learned_potential": {"cubic_cell_side_angstrom": 11.634, "positions_angstrom": {"O": [[6.578, 9.538, 9.426], [10.561, 11.015, 3.758], [10.321, 3.694, 9.61], [7.304, 7.391, 10.801], [6.935, 5.752, 1.198], [6.214, 1.882, 3.598], [6.447, 0.553, 9.536], [4.872, 0.095, 4.821], [5.559, 10.98, 7.43], [9.804, 0.432, 11.356], [8.235, 8.63, 4.825], [8.282, 4.968, 10.714], [5.774, 3.84, 8.262], [8.046, 2.488, 10.061], [11.327, 1.725, 4.917], [5.652, 9.345, 5.388], [1.439, 3.584, 5.379], [9.679, 3.139, 0.418], [2.764, 1.396, 6.067], [3.468, 3.813, 7.051], [4.748, 7.876, 10.176], [5.736, 11.35, 2.191], [8.192, 4.444, 7.09], [11.452, 2.895, 7.346], [3.374, 3.359, 9.646], [4.326, 10.744, 9.856], [10.605, 10.071, 1.329], [1.098, 4.558, 8.957], [7.326, 6.454, 3.717], [2.517, 5.022, 2.093], [10.341, 4.109, 5.36], [9.133, 6.415, 5.662], [10.579, 5.368, 7.609], [8.965, 0.323, 8.769], [2.05, 0.043, 10.748], [3.263, 10.583, 6.418], [9.873, 1.957, 2.798], [2.236, 6.939, 10.242], [7.434, 1.988, 7.521], [3.088, 9.784, 0.485], [2.703, 7.576, 1.788], [1.193, 9.595, 2.45], [5.887, 9.312, 0.356], [4.043, 5.911, 0.117], [0.476, 0.553, 2.443], [11.465, 11.504, 9.279], [0.103, 5.948, 1.52], [9.528, 9.892, 10.495], [4.133, 5.683, 8.981], [1.542, 4.227, 11.495], [2.13, 9.315, 9.674], [7.289, 11.078, 4.27], [0.246, 3.42, 1.976], [4.827, 6.43, 2.593], [2.175, 0.378, 8.185], [0.899, 8.462, 0.041], [9.341, 6.718, 0.737], [1.034, 2.172, 9.881], [6.244, 3.487, 5.693], [9.639, 4.671, 2.464], [6.593, 9.013, 2.853], [8.032, 10.514, 1.132], [3.96, 3.14, 4.535], [5.993, 4.287, 3.19], [9.885, 7.144, 3.244], [0.035, 7.848, 9.346], [0.869, 11.262, 6.107]], "P": [[1.202, 8.123, 10.153], [2.147, 0.056, 6.637]], "Si": [[7.732, 1.35, 8.974], [3.819, 6.573, 10.284], [6.306, 5.768, 2.677], [10.184, 6.143, 1.996], [11.271, 4.145, 8.402], [9.531, 5.074, 6.413], [9.087, 3.572, 10.623], [6.027, 0.312, 3.69], [1.965, 8.868, 1.232], [11.552, 3.081, 5.732], [9.437, 10.584, 0.365], [2.905, 3.003, 5.761], [6.908, 3.467, 7.147], [6.173, 8.511, 10.608], [6.954, 9.477, 4.38], [10.949, 0.981, 3.559], [4.194, 4.149, 8.465], [7.968, 6.213, 0.044], [2.975, 10.371, 10.616], [3.543, 6.214, 1.649], [4.852, 10.632, 6.021], [11.573, 10.623, 2.496], [8.662, 7.148, 4.324], [6.555, 10.059, 1.606], [1.225, 0.632, 9.497], [1.11, 4.65, 1.366], [5.709, 10.851, 9.034], [5.567, 3.2, 4.27], [1.804, 3.581, 10.047], [9.977, 11.356, 9.859], [10.244, 3.258, 1.915]]}}, "structure_relaxed_by_dft": {"cubic_cell_side_angstrom": 11.619, "positions_angstrom": {"O": [[6.56, 9.525, 9.395], [10.525, 10.993, 3.749], [10.326, 3.69, 9.598], [7.299, 7.392, 10.783], [6.932, 5.75, 1.187], [6.218, 1.888, 3.604], [6.436, 0.556, 9.53], [4.858, 0.096, 4.804], [5.542, 10.989, 7.413], [9.788, 0.433, 11.321], [8.235, 8.631, 4.815], [8.282, 4.966, 10.693], [5.768, 3.829, 8.255], [8.048, 2.486, 10.032], [11.305, 1.723, 4.913], [5.642, 9.334, 5.382], [1.439, 3.578, 5.358], [9.677, 3.136, 0.416], [2.762, 1.389, 6.065], [3.454, 3.791, 7.052], [4.733, 7.863, 10.166], [5.727, 11.342, 2.177], [8.198, 4.43, 7.11], [11.457, 2.899, 7.339], [3.38, 3.335, 9.649], [4.313, 10.732, 9.838], [10.604, 10.068, 1.308], [1.118, 4.555, 8.958], [7.329, 6.456, 3.704], [2.524, 5.002, 2.11], [10.327, 4.11, 5.357], [9.107, 6.407, 5.663], [10.587, 5.374, 7.6], [8.948, 0.315, 8.74], [2.037, 0.038, 10.737], [3.249, 10.568, 6.408], [9.839, 1.951, 2.799], [2.224, 6.928, 10.256], [7.41, 1.973, 7.496], [3.085, 9.771, 0.496], [2.688, 7.554, 1.784], [1.183, 9.578, 2.461], [5.875, 9.311, 0.342], [4.035, 5.888, 0.121], [0.468, 0.555, 2.446], [11.449, 11.472, 9.254], [0.11, 5.934, 1.52], [9.507, 9.868, 10.472], [4.109, 5.666, 8.974], [1.538, 4.202, 11.496], [2.13, 9.292, 9.67], [7.275, 11.071, 4.262], [0.242, 3.409, 2.0], [4.83, 6.442, 2.587], [2.173, 0.369, 8.172], [0.893, 8.462, 0.042], [9.334, 6.72, 0.739], [1.027, 2.164, 9.861], [6.248, 3.51, 5.682], [9.62, 4.67, 2.463], [6.585, 9.003, 2.846], [8.027, 10.496, 1.13], [3.962, 3.134, 4.53], [5.985, 4.293, 3.177], [9.891, 7.142, 3.247], [0.032, 7.84, 9.337], [0.859, 11.258, 6.097]], "P": [[1.196, 8.109, 10.147], [2.14, 0.055, 6.628]], "Si": [[7.72, 1.346, 8.952], [3.806, 6.559, 10.278], [6.306, 5.772, 2.666], [10.178, 6.139, 1.997], [11.277, 4.151, 8.396], [9.522, 5.075, 6.418], [9.086, 3.569, 10.605], [6.015, 0.32, 3.675], [1.959, 8.854, 1.24], [11.539, 3.08, 5.721], [9.424, 10.572, 0.354], [2.903, 2.995, 5.75], [6.904, 3.465, 7.139], [6.161, 8.503, 10.583], [6.948, 9.469, 4.376], [10.917, 0.976, 3.562], [4.187, 4.131, 8.46], [7.966, 6.212, 0.035], [2.97, 10.356, 10.61], [3.54, 6.198, 1.654], [4.838, 10.622, 6.006], [11.55, 10.608, 2.495], [8.662, 7.148, 4.322], [6.543, 10.048, 1.597], [1.217, 0.623, 9.479], [1.115, 4.631, 1.382], [5.695, 10.845, 9.016], [5.568, 3.209, 4.263], [1.809, 3.563, 10.048], [9.959, 11.326, 9.827], [10.224, 3.252, 1.918]]}}, "run_times": ["melt and quench on the learned potential PET-MAD-S 1.6 (with VASP's single points, to correct its pressure), 6 runs (100 to 101 atoms): 3,804 to 4,743 s each on 4 vCPUs (AMD EPYC, Intel Xeon).", "r²SCAN+rVV10 relaxation in VASP, 6 runs (100 to 101 atoms): 264 to 509 s each on 16 vCPUs (AMD EPYC, Intel Xeon).", "r²SCAN response to a field in VASP, 4 runs (100 to 101 atoms): 1,006 to 1,829 s each on 16 vCPUs (AMD EPYC, Intel Xeon).", "r²SCAN response to a field in VASP (again, by damped steps, as the Born charges had missed their sum rule), 3 runs (100 to 101 atoms): 1,670 to 2,924 s each on 16 vCPUs (AMD EPYC).", "r²SCAN+rVV10 force constants in VASP, 4 runs (100 to 101 atoms): 435 to 717 s each on 16 vCPUs (AMD EPYC, Intel Xeon).", "r²SCAN+rVV10 elastic constants in VASP, 6 runs (100 to 101 atoms): 817 to 1,440 s each on 16 vCPUs (AMD EPYC).", "HSE06 levels in VASP, 4 runs (100 to 101 atoms): 117 to 159 s each on 16 vCPUs (AMD EPYC).", "r²SCAN optical spectrum in VASP, 4 runs (100 to 101 atoms): 419 to 1,061 s each on 16 vCPUs (AMD EPYC, Intel Xeon)."]}